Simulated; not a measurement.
{"formula": "Ba2Mg3AgSn4", "space_group": "P-4m2", "property": "Mössbauer parameters", "of": {"nucleus": "119Sn"}, "method": {"name": "r²SCAN", "program": "dft", "known_error": "In our tests its isomer shifts missed 27 measured ones by 0.12 mm/s on average, and its splittings were typically a quarter off, and too large for tin(II)."}, "notes": ["The parameters are for atoms at rest. Velocities are for the γ ray of 23.87 keV. The splitting has the sign of eQVzz, for the excited level's tabulated quadrupole moment Q of −132 mb (Stone, IAEA, INDC(NDS)-0833, 2021). A site's number counts its element's sites in the structure's order.", "The isomer shift is against CaSnO₃ or SnO₂, from the density at the nucleus by a straight line that is fitted to the measured shifts of 27 sites. How well it ranks similar crystals hasn't been tested.", "Spin–orbit coupling is left out, which can move the gradients at and beside Sn. In our tests it moved some heavy elements' by next to nothing, and Bi's in Bi₂Se₃ by over half."], "structure": {"cell": {"a": 4.861, "c": 12.105}, "sites": [["Ba", "2g", 0, 0.5, 0.2433], ["Mg", "1a", 0, 0, 0], ["Mg", "2g", 0, 0.5, 0.6371], ["Ag", "1b", 0.5, 0.5, 0], ["Sn", "1c", 0.5, 0.5, 0.5], ["Sn", "1d", 0, 0, 0.5], ["Sn", "2g", 0, 0.5, 0.87]], "relaxed_in": "r²SCAN", "starting_structure": "a calculated one from the Alexandria database"}, "values": {"sites": {"Sn1": {"isomer_shift_mm_per_s": 2.26, "quadrupole_splitting_mm_per_s": 1.97, "Vzz_1e21_V_per_m2": -23.8, "asymmetry": 0, "Vzz_axis": "along c"}, "Sn2": {"isomer_shift_mm_per_s": 2.25, "quadrupole_splitting_mm_per_s": 1.96, "Vzz_1e21_V_per_m2": -23.7, "asymmetry": 0, "Vzz_axis": "along c"}, "Sn3": {"isomer_shift_mm_per_s": 1.87, "quadrupole_splitting_mm_per_s": -0.59, "Vzz_1e21_V_per_m2": 6.83, "asymmetry": 0.51, "Vzz_axis": "at right angles to c"}}, "mean_isomer_shift_mm_per_s": 2.06}, "ground_state": {"method": "r²SCAN", "program": "dft", "energy_above_hull_meV_per_atom": 52, "magnetic_order": "none"}, "notes_on_the_results": {"notes": ["By Löwdin's projections, Sn1's valence shell holds 1.64 s and 3.24 p electrons, of which the p orbital along the axis of Vzz holds 1.34 electrons, and the two across it 0.95 each on average; Sn2's valence shell holds 1.64 s and 3.24 p electrons, of which the p orbital along the axis of Vzz holds 1.34 electrons, and the two across it 0.95 each on average; Sn3's valence shell holds 1.54 s and 3.67 p electrons, of which the p orbital along the axis of Vzz holds 1.13 electrons, and the two across it 1.27 each on average. These counts move charge from anions to cations, so they compare only between sites with like neighbours, and to about 0.03 electron. In our tests such counts followed large changes of a gradient, but not always those of about 10%. In a few test crystals an s electron was worth about +3.6 mm/s of shift, and a p electron −0.4."]}, "run_times": {"this_property": ["r²SCAN single point with electric field gradients, 2 runs (10 atoms): 22 s (726 k-points) and 24 s (1,440 k-points) on 16 vCPUs.", "r²SCAN single point (10 atoms, 294 k-points): 28 s on 4 vCPUs (AMD EPYC).", "Together these used 14 vCPU-minutes."]}}